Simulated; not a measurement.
{"series": "The ions of TiMe₃₋ₙFₙ, in the gas", "what_changes": "the number of Me ligands that F replaces, n", "about": "These values are gathered from the members' own records, and the series may have further members that aren't given here. A pair of members is compared in the methods that have both. The methods disagree on it if two put it in opposite orders, each by more than any stated margin, and it's otherwise too close to tell if one is within that margin. Signs are counted likewise. A percentage is null where the mean size is within the margin. Agreement between methods doesn't show that they're right.", "quantities": [{"quantity": "the vertical ionisation energy, in eV", "methods_and_checks": ["Single points in PySCF, in a triple-zeta basis with diffuse functions (quadruple zeta for CCSD(T)), on ωB97X-D3(BJ) structures, with a shared spin–orbit shift and, unless the value is vertical, zero-point energy. A member may never have been made. The check that follows covers only the members that are marked as within it. On 24 measured vertical ionisation energies of transition metals' compounds (d⁰ and d¹⁰ halides and oxides, metallocenes and two carbonyls), ωB97M-V is off by a mean of 0.22 eV (2.3%), which passes the limit of 5% that was set beforehand, as do its trends."], "members": [{"member": "TiMe3", "ωB97M-V": 7.43, "PBE0-D3(BJ)": 7.31, "r²SCAN-D4": 7.14, "B2GP-PLYP-D3(BJ)": 7.29, "CCSD(T)": 7.36}, {"member": "TiMeF2", "ωB97M-V": 8.87, "PBE0-D3(BJ)": 8.78, "r²SCAN-D4": 8.49, "B2GP-PLYP-D3(BJ)": 8.78, "CCSD(T)": 8.8}, {"member": "TiF3", "note": "It's within the check. CCSD(T) is unsure, since its triples move it by 0.66 eV for this value.", "ωB97M-V": 9.87, "PBE0-D3(BJ)": 9.79, "r²SCAN-D4": 9.41, "B2GP-PLYP-D3(BJ)": 9.7, "CCSD(T)": 9.76}], "agreement": {"margin": 0.05, "all methods": {"on_each_member's_sign": {"agree": 3, "disagree": 0}, "on_each_pair's_order": {"agree": 3, "disagree": 0}}, "PBE0-D3(BJ) against ωB97M-V": {"on_each_member's_sign": {"agree": 3, "disagree": 0}, "on_each_pair's_order": {"agree": 3, "disagree": 0}, "mean_difference": -0.0967, "mean_absolute_difference_as_percent_of_the_mean_size": 1.1, "mean_absolute_difference_in_changes_between_members_as_percent_of_their_mean_size": 1.6}, "r²SCAN-D4 against ωB97M-V": {"on_each_member's_sign": {"agree": 3, "disagree": 0}, "on_each_pair's_order": {"agree": 3, "disagree": 0}, "mean_difference": -0.377, "mean_absolute_difference_as_percent_of_the_mean_size": 4.3, "mean_absolute_difference_in_changes_between_members_as_percent_of_their_mean_size": 7.0}, "B2GP-PLYP-D3(BJ) against ωB97M-V": {"on_each_member's_sign": {"agree": 3, "disagree": 0}, "on_each_pair's_order": {"agree": 3, "disagree": 0}, "mean_difference": -0.133, "mean_absolute_difference_as_percent_of_the_mean_size": 1.5, "mean_absolute_difference_in_changes_between_members_as_percent_of_their_mean_size": 3.3}, "CCSD(T) against ωB97M-V": {"on_each_member's_sign": {"agree": 3, "disagree": 0}, "on_each_pair's_order": {"agree": 3, "disagree": 0}, "mean_difference": -0.0833, "mean_absolute_difference_as_percent_of_the_mean_size": 1.0, "mean_absolute_difference_in_changes_between_members_as_percent_of_their_mean_size": 1.6}}}, {"quantity": "the adiabatic ionisation energy, in eV", "methods_and_checks": ["Single points in PySCF, in a triple-zeta basis with diffuse functions (quadruple zeta for CCSD(T)), on ωB97X-D3(BJ) structures, with a shared spin–orbit shift and, unless the value is vertical, zero-point energy. A member may never have been made. Each ion has the lowest form that any start reached. Other isomers weren't searched for, and may lie lower. The check that follows covers only the members that are marked as within it. On 23 measured adiabatic ionisation energies of transition metals' compounds (small oxides, carbonyls, Cp compounds and three monofluorides), ωB97M-V is off by a mean of 0.22 eV (2.9%), which passes the limit of 5% that was set beforehand, as do its trends."], "members": [{"member": "TiMe3", "ωB97M-V": 6.99, "PBE0-D3(BJ)": 6.91, "r²SCAN-D4": 6.77, "B2GP-PLYP-D3(BJ)": 6.86, "CCSD(T)": 6.91}, {"member": "TiMeF2", "ωB97M-V": 8.43, "PBE0-D3(BJ)": 8.33, "r²SCAN-D4": 8.06, "B2GP-PLYP-D3(BJ)": 8.36, "CCSD(T)": 8.36}, {"member": "TiF3", "ωB97M-V": 9.47, "PBE0-D3(BJ)": 9.37, "r²SCAN-D4": 9.05, "B2GP-PLYP-D3(BJ)": 9.36, "CCSD(T)": 9.4}], "agreement": {"margin": 0.05, "all methods": {"on_each_member's_sign": {"agree": 3, "disagree": 0}, "on_each_pair's_order": {"agree": 3, "disagree": 0}}, "PBE0-D3(BJ) against ωB97M-V": {"on_each_member's_sign": {"agree": 3, "disagree": 0}, "on_each_pair's_order": {"agree": 3, "disagree": 0}, "mean_difference": -0.0933, "mean_absolute_difference_as_percent_of_the_mean_size": 1.1, "mean_absolute_difference_in_changes_between_members_as_percent_of_their_mean_size": 0.8}, "r²SCAN-D4 against ωB97M-V": {"on_each_member's_sign": {"agree": 3, "disagree": 0}, "on_each_pair's_order": {"agree": 3, "disagree": 0}, "mean_difference": -0.337, "mean_absolute_difference_as_percent_of_the_mean_size": 4.1, "mean_absolute_difference_in_changes_between_members_as_percent_of_their_mean_size": 8.1}, "B2GP-PLYP-D3(BJ) against ωB97M-V": {"on_each_member's_sign": {"agree": 3, "disagree": 0}, "on_each_pair's_order": {"agree": 3, "disagree": 0}, "mean_difference": -0.103, "mean_absolute_difference_as_percent_of_the_mean_size": 1.2, "mean_absolute_difference_in_changes_between_members_as_percent_of_their_mean_size": 2.4}, "CCSD(T) against ωB97M-V": {"on_each_member's_sign": {"agree": 3, "disagree": 0}, "on_each_pair's_order": {"agree": 3, "disagree": 0}, "mean_difference": -0.0733, "mean_absolute_difference_as_percent_of_the_mean_size": 0.9, "mean_absolute_difference_in_changes_between_members_as_percent_of_their_mean_size": 0.4}}}, {"quantity": "the adiabatic electron affinity, in eV", "methods_and_checks": ["Single points in PySCF, in a triple-zeta basis with diffuse functions (quadruple zeta for CCSD(T)), on ωB97X-D3(BJ) structures, with a shared spin–orbit shift and, unless the value is vertical, zero-point energy. A member may never have been made. Each ion has the lowest form that any start reached. Other isomers weren't searched for, and may lie lower. The check that follows covers only the members that are marked as within it. On 36 measured adiabatic electron affinities of transition metals' compounds (mostly oxides and carbonyls, with only two halides), ωB97M-V is off by a mean of 0.20 eV (9.8%), which passes the limit of 12% that was set beforehand, as do its trends."], "members": [{"member": "TiMe3", "note": "The singlet of TiMe3⁻ lies too close to its triplet to be sure of its spin.", "ωB97M-V": 0.52, "PBE0-D3(BJ)": 0.47, "r²SCAN-D4": 0.38, "B2GP-PLYP-D3(BJ)": 0.45, "CCSD(T)": 0.48}, {"member": "TiMeF2", "note": "The singlet of TiMeF2⁻ lies too close to its triplet to be sure of its spin.", "ωB97M-V": 0.85, "PBE0-D3(BJ)": 0.85, "r²SCAN-D4": 0.73, "B2GP-PLYP-D3(BJ)": 0.8, "CCSD(T)": 0.8}, {"member": "TiF3", "note": "In the reference determinant of CCSD(T), TiF3⁻ is a mixture of spins (⟨S²⟩ is 0.57, against 0.00 for a pure singlet), which makes CCSD(T) less sure.", "ωB97M-V": 1.07, "PBE0-D3(BJ)": 0.89, "r²SCAN-D4": 0.86, "B2GP-PLYP-D3(BJ)": 0.92, "CCSD(T)": 0.98}], "agreement": {"margin": 0.05, "all methods": {"on_each_member's_sign": {"agree": 3, "disagree": 0}, "on_each_pair's_order": {"agree": 2, "disagree": 0, "too_close_to_tell": 1}}, "PBE0-D3(BJ) against ωB97M-V": {"on_each_member's_sign": {"agree": 3, "disagree": 0}, "on_each_pair's_order": {"agree": 2, "disagree": 0, "too_close_to_tell": 1}, "mean_difference": -0.0767, "mean_absolute_difference_as_percent_of_the_mean_size": 9.4, "mean_absolute_difference_in_changes_between_members_as_percent_of_their_mean_size": 32.7}, "r²SCAN-D4 against ωB97M-V": {"on_each_member's_sign": {"agree": 3, "disagree": 0}, "on_each_pair's_order": {"agree": 3, "disagree": 0}, "mean_difference": -0.157, "mean_absolute_difference_as_percent_of_the_mean_size": 19.3, "mean_absolute_difference_in_changes_between_members_as_percent_of_their_mean_size": 16.4}, "B2GP-PLYP-D3(BJ) against ωB97M-V": {"on_each_member's_sign": {"agree": 3, "disagree": 0}, "on_each_pair's_order": {"agree": 3, "disagree": 0}, "mean_difference": -0.09, "mean_absolute_difference_as_percent_of_the_mean_size": 11.1, "mean_absolute_difference_in_changes_between_members_as_percent_of_their_mean_size": 18.2}, "CCSD(T) against ωB97M-V": {"on_each_member's_sign": {"agree": 3, "disagree": 0}, "on_each_pair's_order": {"agree": 3, "disagree": 0}, "mean_difference": -0.06, "mean_absolute_difference_as_percent_of_the_mean_size": 7.4, "mean_absolute_difference_in_changes_between_members_as_percent_of_their_mean_size": 9.1}}}, {"quantity": "the peak of the total cross section for ionisation by electrons, in Å²", "methods_and_checks": ["The binary-encounter-Bethe (BEB) model, on PySCF's Hartree–Fock orbitals with its threshold moved to DFT's ionisation energy, or on G₀W₀'s levels from ωB97X-D3(BJ). Both have core potentials beyond Ne. On 1 measured peak cross section of a transition metal's compound, BEB on Hartree–Fock's levels is off by 0.30 Å² (2.0%), but that is too few to judge."], "members": [{"member": "TiMe3", "BEB on Hartree–Fock's levels": 13.4, "BEB on G₀W₀'s levels": 14.9}, {"member": "TiMeF2", "BEB on Hartree–Fock's levels": 7.97, "BEB on G₀W₀'s levels": 9.13}, {"member": "TiF3", "BEB on Hartree–Fock's levels": 5.73, "BEB on G₀W₀'s levels": 6.9}], "agreement": {"BEB on G₀W₀'s levels against BEB on Hartree–Fock's levels": {"on_each_member's_sign": {"agree": 3, "disagree": 0}, "on_each_pair's_order": {"agree": 3, "disagree": 0}, "mean_difference": 1.28, "mean_absolute_difference_as_percent_of_the_mean_size": 14.1, "mean_absolute_difference_in_changes_between_members_as_percent_of_their_mean_size": 4.4}}}, {"quantity": "the mean static electronic polarisability, in Å³", "methods_and_checks": ["ωB97M-V without its VV10 term, in PySCF, with all electrons in x2c-TZVPPall and diffuse functions. The polarisability is the electronic part alone, from the dipole in small static fields. The check that follows covers only the members that are marked as within it. On 16 measured polarisabilities (of hydrides, halides, three metallocenes and OsO4), ωB97M-V is off by a mean of 0.31 Å³ (3.6%), which passes the limit of 6% that was set beforehand, as do its trends."], "members": [{"member": "TiMe3", "ωB97M-V": 12.6}, {"member": "TiMeF2", "ωB97M-V": 7.22}, {"member": "TiF3", "ωB97M-V": 4.68}]}]}